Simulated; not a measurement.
{"formula": "Cu8SiSe6", "space_group": "Pmn2_1", "property": "point defect", "of": {"defect": "Al on Si's site"}, "method": {"name": "HSE06 supercell at one k-point, with the atoms held where r²SCAN left them after a search in PBEsol, and corrected for its size", "program": "VASP 6.6.1, with our DFT code for the band gap and the permittivities, and pydefect 0.10.1 for the correction"}, "notes": ["Only the nearest neighbours are listed, so longer bonds may be left out.", "A shallow level's depth isn't the hybrid's own, since the model takes its mass and permittivity from the study in r²SCAN.", "The remaining notes are on the crystal's structure and ground state.", "r²SCAN puts Cu's and Ag's filled d levels too high, so such a compound's gap is typically 0.6 to 1.1 eV too narrow, and can close."], "caution": "Some of these results are doubtful; see the notes after them.", "structure": {"cell": {"a": 7.23, "b": 7.201, "c": 10.213}, "sites": [["Cu", "2a", 0, 0.0866, 0], ["Cu", "2a", 0, 0.2516, 0.442], ["Cu", "4b", 0.2176, 0.601, 0.8134], ["Cu", "4b", 0.1886, 0.6492, 0.1274], ["Cu", "4b", 0.1868, 0.0032, 0.2069], ["Si", "2a", 0, 0.7547, 0.4762], ["Se", "2a", 0, 0.2838, 0.207], ["Se", "2a", 0, 0.5035, 0.6096], ["Se", "2a", 0, 0.7589, 0.9555], ["Se", "2a", 0, 1.0077, 0.6029], ["Se", "4b", 0.2396, 0.2519, 0.8557]], "relaxed_in": "r²SCAN", "starting_structure": "a measured one from the Crystallography Open Database"}, "values": {"host_band_gap_eV": 1.29, "stable_charges": [0, -1], "transition_levels": [{"charges": "0/-1", "above_valence_band_eV": 0.03, "below_conduction_band_eV": 1.26, "kind": "shallow acceptor"}]}, "ground_state": {"method": "r²SCAN", "program": "our DFT code", "energy_above_hull_meV_per_atom": 74, "magnetic_order": "none"}, "notes_on_the_results": {"notes": ["By its imaginary polar vibration the perfect crystal would distort at 0 K, and these numbers are for the undistorted form.", "Charges from +1 to −1 were calculated, in a supercell of 60 atoms whose images lie 10.2 Å apart. There, at one mean-value k-point, away from Γ, VASP relaxed eight defect structures with PBEsol, and then, with r²SCAN, the best at each charge that the defect held. A relaxation stops, often at its first step in the second functional, once it is predicted to gain under 4 meV more in the first or 8 meV in the second, and that gain is counted. One that runs out of steps may have up to 50 meV left. The size correction (after Kumagai and Oba) uses a static permittivity taken as 16.4 to 18.5 by axis. In our DFT code's perturbation theory with r²SCAN a polar vibration is imaginary, at 25i cm⁻¹, so the crystal has no static permittivity of its own, and that vibration is taken as real and very soft.", "VASP then ran HSE06 on two of the defect's structures and on the perfect cell, with the atoms held. Those are the states that were stable in r²SCAN or might become so, and the hybrid hasn't tested any other charge. The valence-band top is the perfect cell's highest level, moved by r²SCAN's step from its k-point to the true top, and the gap of 1.3 eV is HSE06's by our DFT code.", "As the Fermi level rises through the gap, the defect's charge goes from 0 to −1. (0/−1) is shallow: no deeper state of its hole was found, and a hydrogen-like model with a calculated band mass of 0.77 free-electron masses binds it by roughly 0.034 eV. No positive state was found to be stable in the gap.", "Counting from the valence-band top, the study from r²SCAN's energies, in the same gap, has (0/−1) shallow, about 0.034 eV from the valence-band top by a hydrogen-like model.", "At a charge of −1, it has 4 Se at 2.32 Å, where Si had 4 Se at 2.23 to 2.26 Å."], "on_the_method": {"known_error": "Only two deep acceptors' levels were checked, which were 0.06 and 0.13 eV deeper than measured."}}, "run_times": {"this_property": ["Our DFT code, r²SCAN single point (30 atoms, 24 k-points): 47 s on 4 vCPUs (AMD EPYC).", "Our DFT code, HSE06 single point with band energies (30 atoms, 36 k-points, bands at 2 k-points): 11 min on 32 vCPUs (AMD EPYC).", "Our DFT code, r²SCAN single point with band energies (30 atoms, 32 k-points, bands at 4 k-points): 61 s on 4 vCPUs (AMD EPYC).", "Our DFT code, r²SCAN DFPT Γ-point phonons, permittivity and Born charges with their ground state (30 atoms, 72 k-points, further k-points of its own for the field's response): 12 min on 16 vCPUs (AMD EPYC).", "Our DFT code, r²SCAN DFPT Γ-point phonons with their ground state (30 atoms, 280 k-points): 26 min on 16 vCPUs (AMD EPYC).", "pydefect, finite-size charge corrections, 8 runs: 2 s each on 4 vCPUs, summing to 16 s.", "Its runs, timed or not, include those on the perfect crystal, and the semilocal search for the defect's structures."]}}